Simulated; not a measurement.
{"conductor": "Ru (hcp)", "boundary": "Σ7 (21-30)[0001] symmetric tilt boundary", "disorientation_deg": 21.8, "guest": "B", "series": ["The resistance that guests add to the Σ7 (21-30)[0001] symmetric tilt boundary of Ru (hcp)", "The resistance that B adds to conductors' grain boundaries"], "method": "Landauer transmission at zero bias between two semi-infinite perfect crystals, from plane-wave PAW DFT in our DFT code, in r²SCAN, PBEsol and LAK (the meta-GGA of Lebeda, Aschebrock and Kümmel), all on one structure. The junction's potential comes from a slab of 110 atoms, with about 15 Å or more of each crystal, k-points that span 38 Å or more, a Gaussian smearing of 0.1 eV and no search for lower electronic states. Each crystal's potential comes from a bulk run of its own. The plane waves fade out smoothly around 450 eV in r²SCAN, 360 eV in PBEsol and 570 eV in LAK. The conductance per area, G, is averaged over the electrons' energies at 300 K, with the atoms at rest, and is summed over 978 inequivalent k-points in r²SCAN, which the program refined. With G₁ and G₂ the perfect crystals' ballistic conductances, the specific resistance is 1/G − (1/G₁ + 1/G₂)/2, a formula that takes the arriving electrons' directions to be randomised. 1 fΩ m² is 10⁻¹⁵ Ω m². Those sizes and methods are of the cell with 3.28 guests per nm². The clean boundary has the same cutoffs, in its own repeat.", "structure_found_by": "The clean boundary is flat, ordered and at 0 K. 1,330 trials on interatomic potentials, ranked by the learned potential PET-MAD, proposed its forms. r²SCAN relaxed the best in a periodic bicrystal, whose boundaries are about 12 Å apart, and this is the lowest that ended soundly, or the simplest that ties with it. It was then set between two perfect crystals at r²SCAN's lattice, which were held at the offset of that bicrystal's grains, and r²SCAN relaxed the 18 Å between them again, in a slab with about 7 Å or more of each. At 1.64 guests per nm², a learned potential proposed the guest's sites, r²SCAN relaxed 6 of them, and the lowest sound one was taken. Each denser cell starts from that site in a smaller repeat, with no new search, so it needn't be the lowest form at its coverage, and whether it would form wasn't calculated. Every cell was relaxed as a bicrystal with guests at one of its two boundaries, whose grains could part and slide, and then between perfect crystals as the clean one was. The guests are an ordered array, and not a random one. The dilute guest had no moment over 0.1 μB, so no cell has spin.", "tests": "On 15 ordered grain boundaries in 11 conductors, 25 Å of each crystal in the slab changed the resistance by at most 0.5%. Relaxing a region about 10 Å thicker around each of those boundaries changed its resistance by at most 2%. As a second code, SIESTA with TBtrans repeated 200 of our smaller ordered boundaries in PBEsol, on the same structures and by the same formula. Of those, 95 had a guest, and 183 were drawn at random. It gave no result on 2 more. Our DFT code's whole resistance differed from SIESTA's by a median 1.3%, and by at most 20%. In seven null tests, in which the guest was the host's own atom in a shaken supercell, the resistance came within 1.5% of the clean boundary's, and our margin for a real change is twice that. Without the refined run, what the guests add in the main method moved by a median 0.2% of the clean boundary's resistance, and by at most 3%, in 51 cells of 19 cases. A null test at copper's coherent twin was then 3.6% off, so without that run the margin is 7% at a boundary that reflects under a tenth.", "lab_check": "We found no usable measurement of what a known amount of an impurity adds to a boundary's resistance. On elemental metals' clean boundaries this method missed its lab check, as in earlier studies, since real polycrystals resisted up to several times as much.", "the_dilute_site": {"about": "In r²SCAN, PBEsol and RPBE, on r²SCAN's structures, scaled to each method's lattice, at a fixed length and at 0 K. A negative energy favours the boundary over the guest's lowest site in the bulk. In 20 tests, twice the area moved such an energy by about 0.04 eV on average (3 to 6% of the mean size), and by 0.2 eV at most. The lab check above isn't of these energies.", "sort": "an added atom", "distance_from_the_boundary's_plane_A": 0.83, "segregation_energy_eV": {"r²SCAN": -1.95, "PBEsol": -2.08, "RPBE": -1.76}}, "by_coverage": [{"guests_per_nm2": 1.64, "guests'_spacing_along_their_rows_and_between_those_A": [8.3, 7.3], "doubts": ["Some of these results are doubtful; see the notes after them."], "results": {"r²SCAN": {"specific_resistance_fOhm_m2": 0.62, "conductance_per_fOhm_m2": 0.7683, "perfect_crystal's_ballistic_conductance_per_fOhm_m2": 1.47, "percent_of_channels_reflected": 47.6, "program's_estimate_of_the_k_sum's_error_in_the_conductance_percent": 0.7}, "PBEsol": {"specific_resistance_fOhm_m2": 0.624, "conductance_per_fOhm_m2": 0.7634, "perfect_crystal's_ballistic_conductance_per_fOhm_m2": 1.46, "percent_of_channels_reflected": 47.7, "program's_estimate_of_the_k_sum's_error_in_the_conductance_percent": 0.7}, "LAK": {"specific_resistance_fOhm_m2": 0.622, "conductance_per_fOhm_m2": 0.7677, "perfect_crystal's_ballistic_conductance_per_fOhm_m2": 1.47, "percent_of_channels_reflected": 47.8, "program's_estimate_of_the_k_sum's_error_in_the_conductance_percent": 0.8}}, "clean_boundary's_specific_resistance_fOhm_m2": {"r²SCAN": 0.576, "PBEsol": 0.579, "LAK": 0.579}, "added_resistance_fOhm_m2": {"r²SCAN": 0.044, "PBEsol": 0.045, "LAK": 0.044}, "added_as_percent_of_the_clean": {"r²SCAN": 8, "PBEsol": 8, "LAK": 8}, "agreement": "All 3 methods with a value have it raise the resistance, by 8%.", "in_r²SCAN": {"guest's_neighbours_within_1.25_times_its_shortest_bonds_A": {"Ru": [2.02, 2.07, 2.2, 2.46, 2.46, 2.47, 2.47, 2.56]}, "widening_over_the_clean_boundary_A": 0.08, "grains'_slide_from_the_start_A": 0.06, "largest_change_in_a_distance_under_3.5_A_from_the_start_A": 0.03, "guest's_Bader_charge_e": -0.11}, "notes_on_the_results": {"doubts": ["In r²SCAN and PBEsol and LAK this cell or the clean one lacks the second, refined self-consistent run, so their difference is less sure."]}}, {"guests_per_nm2": 3.28, "guests'_spacing_along_their_rows_and_between_those_A": [4.3, 7.2], "doubts": ["Some of these results are doubtful; see the notes after them."], "results": {"r²SCAN": {"specific_resistance_fOhm_m2": 0.735, "conductance_per_fOhm_m2": 0.7051, "perfect_crystal's_ballistic_conductance_per_fOhm_m2": 1.46, "percent_of_channels_reflected": 51.8, "program's_estimate_of_the_k_sum's_error_in_the_conductance_percent": 0.8}, "PBEsol": {"specific_resistance_fOhm_m2": 0.738, "conductance_per_fOhm_m2": 0.7023, "perfect_crystal's_ballistic_conductance_per_fOhm_m2": 1.46, "percent_of_channels_reflected": 51.8, "program's_estimate_of_the_k_sum's_error_in_the_conductance_percent": 0.8}, "LAK": {"specific_resistance_fOhm_m2": 0.741, "conductance_per_fOhm_m2": 0.7026, "perfect_crystal's_ballistic_conductance_per_fOhm_m2": 1.47, "percent_of_channels_reflected": 52.1, "program's_estimate_of_the_k_sum's_error_in_the_conductance_percent": 0.9}}, "clean_boundary's_specific_resistance_fOhm_m2": {"r²SCAN": 0.576, "PBEsol": 0.579, "LAK": 0.579}, "added_resistance_fOhm_m2": {"r²SCAN": 0.16, "PBEsol": 0.158, "LAK": 0.162}, "added_as_percent_of_the_clean": {"r²SCAN": 28, "PBEsol": 27, "LAK": 28}, "agreement": "All 3 methods with a value have it raise the resistance, by 27% to 28%.", "in_r²SCAN": {"guest's_neighbours_within_1.25_times_its_shortest_bonds_A": {"Ru": [2.07, 2.08, 2.28, 2.33, 2.44, 2.44, 2.51, 2.51]}, "widening_over_the_clean_boundary_A": 0.12, "grains'_slide_from_the_start_A": 0.43, "largest_change_in_a_distance_under_3.5_A_from_the_start_A": 0.45, "guest's_Bader_charge_e": -0.14}, "notes_on_the_results": {"doubts": ["From its start at the searched site the grains slid by 0.4 Å, and neighbours' distances changed by up to 0.5 Å. So the boundary has changed its form, and the added resistance includes that.", "In r²SCAN and PBEsol and LAK this cell or the clean one lacks the second, refined self-consistent run, so their difference is less sure."]}}], "the_boundary": {"about": "In r²SCAN, for the clean boundary in the periodic bicrystal. A bond joins atoms within 3.24 Å. An atom is disturbed if its neighbours lie, as a root mean square, over a tenth of the shortest bond from their places in either grain.", "lattice_constants_A": [2.704, 2.704, 4.262], "energy_J_m2": 1.841, "excess_volume_A3_per_A2": 0.29, "repeat's_area_A2": 30.5, "the_boundary's_plane_is": "no mirror or glide plane", "disturbed_atoms_per_nm2": 32.8, "net_bonds_missing_per_nm2": 9.8, "shortest_distances_A": {"bicrystal": {"Ru–Ru": 2.38}, "bulk": {"Ru–Ru": 2.64}}}, "structure_at_3.28_guests_per_nm2": {"guest's_place_among_the_atoms_between_counted_from_0": 18, "repeat_in_the_plane_A": [[4.2623, 0.0, 0.0], [0.0, 7.1544, 0.0]], "lower_crystal": {"fills_the_heights_below_A": 3.163, "vectors_A": [[4.2623, 0.0, 0.0], [0.0, 7.1544, 0.0], [0.0, -2.5551, 0.8851]], "atoms_A": [["Ru", 1.066, 1.741, 5.671], ["Ru", 3.197, 3.274, 5.966]]}, "atoms_between_A": [["Ru", 3.197, 3.779, 3.305], ["Ru", 1.066, 6.847, 3.891], ["Ru", 3.197, 1.23, 4.209], ["Ru", 1.066, 4.281, 4.79], ["Ru", 3.197, 5.821, 5.059], ["Ru", 1.066, 1.738, 5.695], ["Ru", 3.197, 3.27, 6.001], ["Ru", 1.066, 6.351, 6.509], ["Ru", 3.197, 0.714, 6.845], ["Ru", 1.066, 3.795, 7.467], ["Ru", 3.197, 5.34, 7.685], ["Ru", 1.066, 1.223, 8.344], ["Ru", 3.197, 2.733, 8.656], ["Ru", 1.066, 5.844, 9.08], ["Ru", 3.197, 0.263, 9.629], ["Ru", 1.066, 3.159, 10.202], ["Ru", 3.197, 4.773, 10.248], ["Ru", 1.066, 5.504, 11.543], ["B", 3.197, 6.691, 11.568], ["Ru", 3.197, 2.375, 11.576], ["Ru", 1.066, 0.868, 11.612], ["Ru", 3.197, 4.808, 12.858], ["Ru", 1.066, 3.215, 12.924], ["Ru", 3.197, 0.284, 13.513], ["Ru", 1.066, 5.875, 14.018], ["Ru", 3.197, 2.768, 14.459], ["Ru", 1.066, 1.254, 14.764], ["Ru", 3.197, 5.367, 15.42], ["Ru", 1.066, 3.822, 15.651], ["Ru", 3.197, 0.744, 16.266], ["Ru", 1.066, 6.375, 16.602], ["Ru", 3.197, 3.3, 17.12], ["Ru", 1.066, 1.768, 17.42], ["Ru", 3.197, 5.853, 18.056], ["Ru", 1.066, 4.315, 18.32], ["Ru", 3.197, 1.26, 18.902], ["Ru", 1.066, 6.879, 19.224], ["Ru", 3.197, 3.807, 19.796], ["Ru", 1.066, 2.273, 20.097], ["Ru", 3.197, 6.367, 20.695], ["Ru", 1.066, 4.83, 20.976], ["Ru", 3.197, 1.765, 21.579]], "upper_crystal": {"fills_the_heights_above_A": 21.719, "vectors_A": [[-4.2623, 0.0, 0.0], [0.0, -7.1544, 0.0], [0.0, 2.5551, 0.8851]], "atoms_A": [["Ru", 3.197, 5.856, 18.031], ["Ru", 1.066, 4.323, 18.326]]}}, "run_times": ["r²SCAN relaxation between two leads, in our DFT code (73 atoms): 12 s on one H200.", "r²SCAN relaxation of a bicrystal and its third vector, in our DFT code (109 atoms): 396 s on 32 vCPUs (Intel Xeon).", "r²SCAN relaxation of a bicrystal and its third vector, in our DFT code (108 atoms): 14 s on one H200.", "r²SCAN relaxation between two leads, in our DFT code, 2 runs (74 to 147 atoms): 362 to 465 s each on 32 vCPUs (AMD EPYC, Intel Xeon).", "r²SCAN transmission in our DFT code, 3 runs (109 to 219 atoms): 1,164 to 10,014 s each on 32 vCPUs (Intel Xeon).", "PBEsol transmission in our DFT code, 3 runs (109 to 219 atoms): 1,665 to 7,492 s each on 32 vCPUs (AMD EPYC, AMD EPYC 9755, Intel Xeon).", "LAK transmission in our DFT code, in which at least one calculation stopped for want of memory (219 atoms): 1,256 s on 32 vCPUs (AMD EPYC 9755).", "LAK transmission in our DFT code (219 atoms): 348 s on one H100.", "LAK transmission in our DFT code, 2 runs (109 to 110 atoms): 3,828 to 10,740 s each on 32 vCPUs (Intel Xeon).", "r²SCAN relaxation of a bicrystal and its third vector, in our DFT code, 2 runs (54 to 55 atoms): 72 to 268 s each on 16 vCPUs (AMD EPYC)."]}